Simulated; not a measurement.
{"formula": "V3OF11", "space_group": "P2_1", "property": "refractive index and optical absorption", "method": {"name": "r²SCAN+U+rVV10 by independent particles, moved to HSE06's gap, without excitons, local fields, phonons or spin–orbit coupling", "program": "dft", "known_error": "We have no test on magnets, and in our tests on 54 other crystals with direct gaps over 1.2 eV, it missed the refractive index measured below the gap by 3% on average."}, "notes": ["In a magnet one shift for all transitions is crude, and those within an ion's own shell, which colour many such crystals, are missing. Local fields would lower the index and the absorption most for light polarised perpendicular to its layers. In our tests on four layered semiconductors, that index less the one within the layers was 0.2 to 0.6 too high, so a large birefringence may be half the real one, and a small one many times too small or of the wrong sign.", "The onsets share the error of HSE06's gap. In our tests on seven magnetic oxides of Ti or V, HSE06's gap was 0.9 to 2.2 eV wider than the measured one.", "Coordinates of k are in the reciprocal axes of the conventional cell.", "The remaining notes are on the crystal's structure and ground state.", "In our tests on five chlorides and bromides, the gap in r²SCAN with a U was up to 1.5 eV too narrow. We have tested no fluoride, whose gap may be several eV too narrow.", "r²SCAN+U+rVV10 can choose the wrong magnetic order, or give one to a crystal that really has none.", "A U can give moments to a compound with one d electron that really has none, as it does the metal SrVO₃, and VO₂, whose ions really pair."], "caution": "Some of these results are doubtful; see the notes after them.", "values": {"refractive_index_at_long_wavelengths": 1.76, "electronic_permittivity": 3.1, "refractive_index_at_589_nm": 1.8, "refractive_index_at_589_nm_by_polarisation": {"along b": 1.75, "along a": 1.76, "perpendicular to the ab plane": 1.89}, "birefringence_at_long_wavelengths": 0.138, "birefringence_at_589_nm": 0.142, "abbe_number": 25, "onset_of_direct_absorption_at_1_per_μm_eV": 3.59, "onset_above_band_gap_eV": 0.05, "onset_of_direct_absorption_at_10_per_μm_eV": 4.11, "direct_absorption_at_589_nm_per_μm": 0, "efficiency_of_an_ideal_solar_cell_0.5_μm_thick_by_direct_absorption_percent": 0.9}, "structure": {"cell": {"a": 5.346, "b": 4.954, "c": 13.866, "beta": 98.47}, "sites": [["V", "2a", 0.1084, 0, 0.1646], ["V", "2a", 0.2501, 0.4839, 0.5], ["V", "2a", 0.3622, 0.0139, 0.8291], ["O", "2a", 0.1055, 0.181, 0.7995], ["F", "2a", 0.0593, 0.8544, 0.0502], ["F", "2a", 0.0664, 0.7935, 0.5345], ["F", "2a", 0.1064, 0.0953, 0.2846], ["F", "2a", 0.2287, 0.5997, 0.3816], ["F", "2a", 0.2136, 0.6946, 0.8685], ["F", "2a", 0.2791, 0.2953, 0.1311], ["F", "2a", 0.2706, 0.3563, 0.617], ["F", "2a", 0.4015, 0.8565, 0.7203], ["F", "2a", 0.4153, 0.7967, 0.2002], ["F", "2a", 0.4363, 0.1727, 0.4654], ["F", "2a", 0.446, 0.0987, 0.9507]], "relaxed_in": "r²SCAN+U+rVV10 (U = 1 eV on V)", "starting_structure": "a calculated one from the Materials Project"}, "ground_state": {"method": "r²SCAN+U+rVV10", "program": "dft", "energy_above_hull_meV_per_atom": 13, "magnetic_order": "ferrimagnetic", "kind_of_order_is_decided_in_this_method": false}, "notes_on_the_results": {"notes": ["Every transition is moved up by 1.73 eV, which makes the least direct gap 3.57 eV, as in HSE06. The band gap in HSE06 is 3.54 eV, and without phonons nothing is absorbed between the two.", "The transition across r²SCAN+U+rVV10's least direct gap, at a point near k = (0.39, 0.33, 0.06), is forbidden or nearly so: its Kane energy 2|p|²/m is under 0.01 eV. The first transition at that point whose mean Kane energy is 1 eV or more lies 2.73 eV higher.", "Some polarisation reaches 1 per μm at 3.57 eV, but from 4.47 to 4.68 eV none does, and only at 5.43 eV do they all. The first polarisation lies at 8° from a and the last nearly perpendicular to the ab plane, 88° apart. In between, the strongest absorption falls back to 0.03 per μm, at 5.10 eV.", "Up to 11 eV, the mean ε₂, smoothed by 0.1 eV, has peaks of 0.74 at 4.1 eV, 0.20 at 4.8 eV, 6.7 at 6.5 eV and 3.4 at 10.5 eV.", "A weaker band lies below the main absorption, and the onset at 1 per μm may be either's.", "The remaining notes are on the crystal's structure and ground state.", "Another structure of this formula, one from the Materials Project in space group Pc, lies 7 meV per atom below the crystal.", "The magnetic order is undecided, since the lowest states are too close to rank with confidence."]}, "run_times": {"this_property": ["HSE06 single point with band energies (30 atoms, 24 k-points, bands at 7 k-points, spin-polarised): 2.1 min on 16 vCPUs (AMD EPYC).", "r²SCAN+U+rVV10 single point with independent-particle optics (30 atoms, 112 k-points, 235 bands, k·p interpolation between the k-points, spin-polarised): 3.4 min on 16 vCPUs (AMD EPYC).", "r²SCAN+U+rVV10 single point with independent-particle optics (30 atoms, 112 k-points, 1 k-point for the optics, 72 empty bands, spin-polarised): 4.5 min on 16 vCPUs (Intel Xeon).", "Together these used 2.7 vCPU-hours."]}}